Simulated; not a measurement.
{"formula": "SrMgSi2", "space_group": "Pnma", "property": "surface energy and work function", "of": {"face": "(1 0 0)", "termination": "Si, with Sr at 1.17 Å beneath it as cut"}, "method": {"name": "r²SCAN on a slab", "program": "dft", "known_error": "In our r²SCAN tests, work functions were 0.2 eV too low on average and up to 0.7 (37 faces of 16 crystals), and five elements' mean surface energies within 21% of measurement; compounds' are untested."}, "notes": ["The surface stress is rough: in our test on one face of a metal, it went from 0.8 to 1.9 N/m with the mesh and the thickness.", "The cut isn't flat, but goes round some atoms.", "The cut breaks 19.8 Sr–Si (3.24 to 3.42 Å), 15.8 Sr–Mg (3.62 to 3.64 Å) and 4.0 Si–Si (2.41 Å) bonds per nm², for the two new faces together.", "The slab is bare and stoichiometric. A learned potential (PET-OMat) chose its cut and starting positions, from which r²SCAN relaxed it. A reconstruction may have been missed, and no other thickness was tried."], "caution": "Some of these results are doubtful; see the notes after them.", "values": {"surface_energy_J_per_m2": 0.97, "work_function_eV": 3.94, "tensile_surface_stress_averaged_over_directions_N_per_m": 0.9, "outer_atoms_move_out_from_slab_middle_A": {"Si": -0.08}}, "structure": {"cell": {"a": 14.397, "b": 4.439, "c": 11.397}, "sites": [["Sr", "4c", 0.0621, 0.25, 0.2403], ["Sr", "4c", 0.3045, 0.25, 0.478], ["Mg", "4c", 0.0596, 0.25, 0.5583], ["Mg", "4c", 0.3109, 0.25, 0.1817], ["Si", "4c", 0.0317, 0.25, 0.9714], ["Si", "4c", 0.1067, 0.25, 0.7889], ["Si", "4c", 0.2765, 0.25, 0.7759], ["Si", "4c", 0.3679, 0.25, 0.9534]], "relaxed_in": "r²SCAN", "starting_structure": "a calculated one from the Materials Project", "slab": {"atoms": 32, "thickness_A": 14.4, "surface_cell": {"a": 4.44, "b": 11.4, "gamma": 90.0}}}, "ground_state": {"method": "r²SCAN", "program": "dft", "energy_above_hull_meV_per_atom": 0, "magnetic_order": "none"}, "notes_on_the_results": {"notes": ["The final run leaves forces of up to 0.20 eV/Å, so the slab isn't fully relaxed.", "Another cut of this face gives 0.89 J/m², as the mean of its two sides.", "Another cut of this face gives 0.91 J/m², as the mean of its two sides."]}, "run_times": {"this_property": ["The learned potential PET-OMat, first guess at the structure, which DFT may not use (32 atoms): 8 s on 4 vCPUs (AMD EPYC).", "The learned potential PET-OMat, screening and relaxations of candidate slabs, 4 runs: from 77 s (at most 112 atoms, 1 face) to 3.3 min (at most 112 atoms, 13 faces) on 16 vCPUs (AMD EPYC), summing to 7.4 min.", "r²SCAN relaxation in a fixed cell, 6 runs (cell with vacuum): from 51 s (32 atoms, 36 k-points, 6 steps) to 3.8 min (128 atoms, 8 k-points, 7 steps) on 16 vCPUs (AMD EPYC), summing to 11 min.", "r²SCAN single point, 10 runs: from 41 s (32 atoms, 325 k-points) to 2.2 min (128 atoms, 15 k-points, cell with vacuum) on 16 vCPUs (AMD EPYC), summing to 12 min.", "Together these used 8.1 vCPU-hours.", "These runs were for 6 cuts of its faces together."]}}